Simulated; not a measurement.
{"formula": "YNbO4", "space_group": "C2/c", "property": "phonon spectrum", "method": {"name": "harmonic phonons by finite displacements in r²SCAN", "program": "The DFT code for the forces and phonopy 4.13 for the interpolation, with our own scripts for the force constants and sums", "known_error": "In our tests of r²SCAN on insulators without moments, the highest optical frequency at Γ, without any longitudinal shift, was typically 1.3% from the measured one (91 crystals) and the entropy at 298 K 1.2% (62), with nine in ten within about 6 and 4%, but one soft polar mode was 30% too low."}, "notes": ["The force constants are from frozen waves at 6 distinct wavevectors, on a superlattice that is at least 10 Å across.", "The LO–TO splitting is from Born charges and ε∞ found by perturbation theory with r²SCAN.", "The optical frequencies at Γ are without the shift of the longitudinal modes.", "The sums over the modes are given whether or not the crystal survives to each temperature, and leave out anharmonicity and thermal expansion.", "An instability between the calculated wavevectors could be missed, as could a weak one to a uniform strain.", "The Debye temperature is that of a Debye spectrum with the same mean frequency, and can lie far from the usual one, which rests on the sound waves.", "The dispersion's lines are in the reciprocal axes of the conventional cell, and run from Γ up to the wave that doubles the primitive cell. A point with * is interpolated, which is least sure for the lowest branches, and can make a real mode imaginary. At ζ = 0 the longitudinal modes have their shift for that direction.", "Wavevectors q are in the reciprocal axes of the conventional cell.", "The remaining notes are on the crystal's structure and ground state.", "In a wide-gap oxide of Ti, V, Nb, Ta, Mo or W, the gap in r²SCAN is typically 0 to 15% below the measured edge of absorption, by our tests."], "structure": {"cell": {"a": 7.084, "b": 10.985, "c": 5.093, "beta": 131.81}, "sites": [["Y", "4e", 0, 0.1285, 0.25], ["Nb", "4e", 0, 0.6081, 0.25], ["O", "8f", 0.1604, 0.2896, 0.6617], ["O", "8f", 0.2469, 0.4675, 0.2017]], "relaxed_in": "r²SCAN", "starting_structure": "a measured one from the Crystallography Open Database"}, "values": {"has_imaginary_modes": false, "highest_frequency_cm-1": 844, "optical_frequencies_at_gamma_cm-1": [131, 143, 148, 164, 172, 173, 210, 214, 215, 225, 228, 238, 245, 280, 325, 330, 337, 338, 378, 379, 420, 435, 447, 460, 535, 584, 627, 658, 662, 687, 702, 790, 811], "highest_longitudinal_frequency_at_gamma_cm-1": 844, "frequencies_at_zone_boundary_cm-1": {"q = (1, 0, 0)": [76, 79, 101, 111, 119, 139, 144, 169, 174, 186, 190, 210, 216, 227, 258, 262, 291, 310, 316, 329, 404, 415, 420, 420, 421, 439, 475, 510, 587, 651, 678, 700, 712, 734, 812, 825], "q = (1/2, 1/2, 0)": [78, 110, 131, 133, 150, 162, 166, 183, 186, 202, 209, 219, 220, 223, 238, 265, 289, 308, 320, 355, 370, 377, 403, 426, 439, 440, 475, 485, 611, 637, 641, 665, 728, 784, 808, 810], "q = (1/2, 1/2, 1/2)": [80, 116, 117, 144, 156, 164, 178, 180, 192, 203, 207, 211, 235, 243, 243, 267, 316, 320, 327, 337, 368, 376, 389, 435, 441, 450, 467, 480, 611, 621, 655, 662, 698, 790, 802, 840], "q = (0, 0, 1/2)": [111, 111, 130, 130, 151, 151, 158, 158, 219, 219, 230, 230, 234, 234, 275, 275, 327, 327, 335, 335, 369, 369, 391, 391, 442, 442, 470, 470, 613, 613, 669, 669, 740, 740, 805, 805], "q = (1, 0, 1/2)": [114, 114, 129, 129, 151, 151, 158, 158, 212, 212, 225, 225, 234, 234, 247, 247, 338, 338, 346, 346, 366, 366, 409, 409, 440, 440, 474, 474, 621, 621, 650, 650, 737, 737, 814, 814]}, "dispersion_cm-1": {"(ζ, 0, 0)": {"ζ = 0": [0, 0, 0, 131, 143, 150, 164, 172, 186, 210, 215, 216, 225, 238, 245, 264, 280, 325, 330, 337, 370, 379, 400, 419, 435, 447, 460, 535, 624, 627, 662, 687, 702, 790, 801, 811], "ζ = 1/2*": [74, 91, 137, 139, 155, 159, 166, 176, 188, 206, 208, 215, 220, 237, 239, 265, 265, 310, 324, 359, 362, 401, 413, 417, 426, 443, 471, 484, 619, 625, 650, 660, 737, 776, 804, 814], "ζ = 1": [76, 79, 101, 111, 119, 139, 144, 169, 174, 186, 190, 210, 216, 227, 258, 262, 291, 310, 316, 329, 404, 415, 420, 420, 421, 439, 475, 510, 587, 651, 678, 700, 712, 734, 812, 825]}, "(0, ζ, 0)": {"ζ = 0": [0, 0, 0, 131, 143, 148, 164, 173, 173, 210, 214, 215, 225, 228, 238, 279, 312, 325, 330, 337, 338, 378, 379, 419, 435, 460, 492, 543, 584, 658, 662, 687, 702, 745, 811, 826], "ζ = 1/2*": [45, 49, 88, 125, 134, 136, 147, 163, 181, 192, 206, 209, 222, 237, 244, 278, 302, 313, 318, 330, 363, 398, 401, 420, 435, 452, 485, 527, 585, 652, 672, 698, 701, 742, 811, 826], "ζ = 1": [76, 79, 101, 111, 119, 139, 144, 169, 174, 186, 190, 210, 216, 227, 258, 262, 291, 310, 316, 329, 404, 415, 420, 420, 421, 439, 475, 510, 587, 651, 678, 700, 712, 734, 812, 825]}, "(0, 0, ζ)": {"ζ = 0": [0, 0, 0, 131, 143, 160, 164, 172, 187, 210, 215, 225, 225, 238, 245, 263, 280, 325, 330, 337, 341, 379, 409, 419, 435, 447, 460, 535, 627, 655, 662, 687, 702, 790, 800, 811], "ζ = 1/4*": [68, 74, 129, 139, 157, 162, 178, 180, 189, 193, 204, 228, 243, 244, 247, 273, 286, 313, 335, 335, 355, 372, 407, 420, 431, 450, 451, 497, 619, 658, 661, 664, 705, 786, 803, 808], "ζ = 1/2": [111, 111, 130, 130, 151, 151, 158, 158, 219, 219, 230, 230, 234, 234, 275, 275, 327, 327, 335, 335, 369, 369, 391, 391, 442, 442, 470, 470, 613, 613, 669, 669, 740, 740, 805, 805]}}, "density_of_states": {"bin_width_cm-1": 50, "percent_of_modes": [0, 3, 11, 11, 15, 5, 9, 6, 10, 6, 1, 1, 5, 6, 2, 3, 5]}, "mean_frequency_cm-1": 368, "mean_frequency_by_element_cm-1": {"Y": 185, "Nb": 264, "O": 440}, "debye_temperature_of_the_mean_frequency_K": 707, "widest_gap_cm-1": 41, "branch_groups": [{"branches": 28, "range_cm-1": [0, 543], "kinetic_energy_percent": {"O": 61, "Y": 21, "Nb": 18}}, {"branches": 8, "range_cm-1": [584, 844], "kinetic_energy_percent": {"O": 88, "Nb": 12}}], "zero_point_energy_meV_per_atom": 68.5, "vibrational_free_energy_meV_per_atom": {"50 K": 68, "100 K": 67, "200 K": 59, "298 K": 43, "600 K": -41, "1000 K": -208}, "vibrational_entropy_J_per_K_mol_atoms": {"50 K": 0.9, "100 K": 4.2, "200 K": 12.0, "298 K": 18.8, "600 K": 33.6, "1000 K": 45.7}, "isochoric_heat_capacity_J_per_K_mol_atoms": {"50 K": 2.4, "100 K": 7.7, "200 K": 15.0, "298 K": 18.9, "600 K": 23.0, "1000 K": 24.2}, "isochoric_specific_heat_at_298_K_J_per_g_K": 0.46, "mean_on_site_force_constant_N_per_m": {"Y": 211, "Nb": 599, "O": 221}, "rms_displacement_along_one_axis_at_298_K_Å": {"Y": 0.066, "Nb": 0.063, "O": 0.082}, "rms_displacement_along_one_axis_at_0_K_Å": {"Y": 0.035, "Nb": 0.033, "O": 0.056}, "rms_displacement_by_axis_at_298_K_Å": {"Y": {"a": 0.067, "b": 0.065, "c": 0.068}, "Nb": {"a": 0.063, "b": 0.069, "c": 0.059}, "O": {"a": 0.084, "b": 0.081, "c": 0.084}}}, "measured": ["Measured: highest zone-centre phonon 815 cm⁻¹ (M fergusonite (monoclinic), powder, Raman-active modes only, Raman spectroscopy).", "Measured: highest zone-centre phonon 832 cm⁻¹ (M fergusonite (monoclinic), Raman-active modes only, Raman spectroscopy)."], "ground_state": {"method": "r²SCAN", "program": "dft", "energy_above_hull_meV_per_atom": 0, "magnetic_order": "none"}, "notes_on_the_results": {"notes": ["The zone's boundary is listed only where a wave doubles the cell. The softest mode there has 47% of its kinetic energy on Nb, 38% on Y and 15% on O, and moves the atoms mostly along a."]}, "run_times": {"this_property": ["r²SCAN single point, 21 runs (12 atoms, 96 k-points): 12 to 33 s each on 4 vCPUs, summing to 5.6 min.", "r²SCAN single point, 64 runs (24 atoms, 48 k-points): 10 to 19 s each on 16 vCPUs, summing to 14 min.", "r²SCAN DFPT permittivity and Born charges with their ground state (12 atoms, 75 k-points): 52 s on 16 vCPUs (Intel Xeon).", "phonopy, phonon spectrum and thermal properties from given force constants (12 atoms): 20 s on 4 vCPUs (Intel Xeon).", "phonopy, phonon density of states from given force constants (12 atoms): 10 s on 4 vCPUs (Intel Xeon).", "phonopy, phonon dispersion from given force constants (12 atoms): 2 s on 4 vCPUs (Intel Xeon).", "Together these used 4.5 vCPU-hours."]}}